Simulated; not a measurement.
{"formula": "Ca3Al2N4", "space_group": "C2/c", "property": "point defect", "of": {"defect": "N vacancy", "site": ["N", "8f", 0.1632, 0.0734, 0.5817]}, "method": {"name": "r²SCAN supercell at one k-point, searched from several starting structures in PBEsol, corrected for its size, and set against HSE06's band edges", "program": "VASP 6.6.1, with our DFT code for the band edges and the permittivity, and pydefect 0.10.1 for the correction", "known_error": "Seven anion vacancies' levels were 0.6 eV from measured ones on average; formation energies were 0.5 eV off for Schottky and Frenkel pairs, nearly all in halides, and a like calculation of neutral oxygen vacancies was 0.8 eV off."}, "notes": ["The remaining notes are on the crystal's structure and ground state.", "The gap in r²SCAN is typically 20 to 30% too narrow, by our tests."], "caution": "Some of these results are doubtful; see the notes after them.", "values": {"host_band_gap_eV": 3.75, "stable_charges": [3, 2, 1, 0], "further_charges_may_be_stable": true, "transition_levels": [{"charges": "+3/+2", "above_valence_band_eV": 0.49, "below_conduction_band_eV": 3.26}, {"charges": "+2/+1", "above_valence_band_eV": 1.15, "below_conduction_band_eV": 2.6}, {"charges": "+1/0", "above_valence_band_eV": null, "below_conduction_band_eV": null}], "formation_energy_with_fermi_level_at_valence_band_top_eV": {"+3": -2.34, "+2": -1.85, "+1": -0.7, "0": null}, "formation_energy_with_fermi_level_in_mid_gap_eV": 1.18, "growth_for_these_energies": {"favours_the_defect": "most", "chemical_potentials_from_elements_at_0_K_eV": {"N": -2.45}, "in_equilibrium_with": ["solid Ca₃Al₃N₅ from the Materials Project", "solid Ca₂N from the Materials Project"]}, "opposite_growth": {"chemical_potentials_from_elements_at_0_K_eV": {"N": -1.03}, "in_equilibrium_with": ["N₂ gas at 1000 K and 1 bar"], "adds_to_formation_energy_eV": 1.42}, "unpaired_electrons": {"+3": 0, "+2": 1, "+1": 0}, "capture_of_a_carrier": {"charge_before": 2, "captures": "electron", "zero_phonon_line_eV": 2.6, "relaxation_energy_eV": 0.79, "mean_phonon_energy_meV": 55, "huang_rhys_factor": 14.4, "classical_barrier_to_nonradiative_capture_eV": 1.05, "emission_peak_if_radiative_eV": 1.81, "emission_width_at_300_K_eV": 0.55}}, "structure": {"cell": {"a": 10.553, "b": 8.23, "c": 5.495, "beta": 92.14}, "sites": [["Ca", "4e", 0, 0.1014, 0.25], ["Ca", "8f", 0.1157, 0.362, 0.546], ["Al", "8f", 0.2047, 0.1187, 0.912], ["N", "8f", 0.1221, 0.319, 0.0194], ["N", "8f", 0.1632, 0.0734, 0.5817]], "relaxed_in": "r²SCAN", "starting_structure": "a measured one from the Crystallography Open Database"}, "ground_state": {"method": "r²SCAN", "program": "our DFT code", "energy_above_hull_meV_per_atom": 0, "magnetic_order": "none"}, "notes_on_the_results": {"notes": ["Charges from +3 to +1 were calculated, in a supercell of 72 atoms whose images lie 9.9 Å apart. There, at one mean-value k-point, away from Γ, VASP relaxed eight defect structures with PBEsol, and then, with r²SCAN, the best at each charge that the defect held. A relaxation stops, often at its first step in the second functional, once it is predicted to gain under 4 meV more in the first or 8 meV in the second, and that gain is counted. One that runs out of steps may have up to 50 meV left. The size correction (after Kumagai and Oba) uses a static permittivity of 15 to 20 by axis. Of two sites it is on the one that is lowest at a charge of +3, by 0.04 eV in PBEsol. Its other charges were started only there, and on another site its levels may differ.", "Aligned by the mean electrostatic potential, HSE06's valence-band top lies 0.57 eV below r²SCAN's, and its conduction-band bottom 0.23 eV above r²SCAN's, whose gap is 2.95 eV with the supercell's settings. Unless it is said below, a deep level stays put while those edges move, so its depth changes by that edge's shift.", "The level (+1/0) isn't settled: at a charge of 0, its electron might trap itself in so polar a crystal, and no distortion that would trap it was calculated. It isn't known whether the defect can turn negative.", "At a charge of +3, its 2 nearest Al (at first 1.89 Å away) move about 0.4 Å outwards. At a charge of +2, with one unpaired electron and 50% of the atoms' spin on five N, its 2 nearest Al (at first 1.89 Å away) move about 0.25 Å outwards. At a charge of +1, its 2 nearest Al (at first 1.89 Å away) move by under 0.05 Å on average.", "At a charge of +2 the defect can capture an electron from the conduction-band bottom, which frees 2.60 eV. The atoms then move, by 2.2 amu^½ Å in mass-weighted distance, and give 0.79 eV to phonons, so the emission peaks at 1.81 eV. Of that relaxation, 0.29 eV is the correction for the cell's size, mostly for the ions' polarisation beyond it. The motion and its forces are only those within the cell. By the forces that set off that motion, the phonons' mean energy is 55 meV, and so the Huang–Rhys factor is 14. That makes the band 0.49 eV wide at half its height in the cold, and 0.55 eV at 300 K. The two states' parabolas cross 1.0 eV up, which is the classical barrier to capture without light. Any error in HSE06's gap passes into these energies. Stiff modes rule the phonons' mean energy, so the Huang–Rhys factor is a lower bound. In our tests in GaN, this method's emission peaks were 0.15 to 0.9 eV too low.", "These further numbers aren't settled. With a calculated band mass of 1.3 free-electron masses, a hydrogen-like model would bind the electron at a charge of 0 by roughly 0.063 eV.", "A separate search, for the crystal's doping limits, found this defect lower, with a formation energy at the valence-band top of 5.91 eV at a charge of −1, though perhaps on another site. So a stable charge or a level may be missing or wrong here.", "These numbers aren't settled, and are only for information. With the Fermi level at the valence-band top, the formation energy came out at 2.99 eV or less at a charge of 0. A bound isn't a run's energy, but that of the next charge with a weakly bound carrier added.", "N₂ is taken as no richer than at 1000 K and 1 bar, and all else is at 0 K. With the Fermi level less than 0.92 eV above the valence-band top its energy is below zero, so it would form until it had pushed the Fermi level back.", "The level (+3/+2) lies inside r²SCAN's own valence band, and would leave the gap if it moved with that edge to HSE06's. HSE06 often makes so wide a gap too narrow, by a few tenths of an eV or, in the widest, by over 2 eV, so levels may lie further from one edge or both than is given, and one just inside the true gap may be missed. The edges' error also passes into the formation energies of charged states, and of those with a shallow or localised carrier.", "Another form of this crystal is 5 meV per atom lower, so this one may be unstable to a distortion that this supercell can't hold."]}, "run_times": {"this_property": ["Our DFT code, r²SCAN single point (18 atoms, 48 k-points): 7 s on 4 vCPUs (AMD EPYC).", "Our DFT code, HSE06 single point with band energies (18 atoms, 50 k-points, bands at 2 k-points): 86 s on 16 vCPUs (AMD EPYC).", "Our DFT code, r²SCAN single point with band energies (18 atoms, 90 k-points, bands at 4 k-points): 13 s on 4 vCPUs (AMD EPYC).", "Our DFT code, r²SCAN DFPT Γ-point phonons, permittivity and Born charges with their ground state (18 atoms, 72 k-points, further k-points of its own for the field's response): 33 s on 16 vCPUs (AMD EPYC).", "pydefect, finite-size charge corrections, 13 runs: 2 s each on 4 vCPUs, summing to 26 s.", "Its runs, timed or not, include those on the perfect crystal, and any on an element, but not those behind its hull of competing phases."]}}